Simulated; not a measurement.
{"material": "amorphous In₇₁Ga₁₆Si₁₃ oxide", "family": "amorphous oxide semiconductors", "design": {"base": "In", "second": "Ga", "second_percent": 16, "third": "Si", "third_percent": 13, "fourth": null, "fourth_percent": 0}, "nominal_atomic_percent": {"Ga": 6.24, "In": 27.68, "O": 61.01, "Si": 5.07}, "method": "One cell of this glass, which learned potentials quenched from the melt and DFT then relaxed. One cell's values scatter about the glass's. Springs kept the hot anions from pairing. So fast a quench leaves more disorder than a real glass has, and the composition may really crystallise or unmix. VASP then calculated the cells in r²SCAN+rVV10 at one k-point, without spin. A cell counts as relaxed if no force is over 0.15 eV/Å. A learned potential proposes how the ions follow a strain or a field, and directions in which it slides are pinned. That can leave one cell's modulus a fifth too high. The moduli are Voigt's averages, an upper bound. Neighbours are counted within 1.32 times the cation's usual distance to its three nearest anions, and their means are over the cations. The mean bond length averages each kind of bond's median. The formation energy is from the elements' crystals and molecules, whose runs had their own cutoff and k-meshes, with no correction. The electrons' responses are plain r²SCAN's. The spectrum is of independent electrons on a finer mesh, with the empty bands raised by HSE06's shift. Tauc's line is fitted where α is 30,000 to 200,000 per cm, and no gap is given where it ends well below the cells' lowest transitions. The index is at 633 nm, from ε∞ in a finite field, with that spectrum's dispersion.", "check_against_measurements": {"summary": "Against measurements on dense films and bulk glasses of oxides and oxynitrides, this method's mean error, and its root-mean-square error in a change, were: density 1% low and 5% (45 cases); Young's modulus 18% low and 21% (29 cases); index 1% high and 3% (34 cases); dielectric constant κ 3% low and 37% (76 cases); Tauc gap 13% low and 23% (31 cases, and 1 with no value). Over amorphous materials of all sorts, they were 1% high and 2% for 50 bond lengths, and 1% high and 13% for 53 coordination numbers. No formation energy or thermal conductivity was compared.", "properties": {"density": {"bar": "met", "least_change_taken_as_resolved": "12%"}, "Young's modulus": {"bar": "missed, with an error in a change of 21% (23% among films), against a bar of 11% and 64% for predicting no change", "least_change_taken_as_resolved": "26%"}, "refractive index": {"bar": "missed, with an error in a change of 4.1% among films, against a bar of 3.5% and 19% for predicting no change", "least_change_taken_as_resolved": "7%"}, "dielectric constant κ": {"bar": "missed, with an error in a change of 37% (45% among films), against a bar of 15% and 90% for predicting no change", "least_change_taken_as_resolved": "57%"}, "mean bond length": {"bar": "missed, with an error in a change of 2.7% among films, against a bar of 2% and 22% for predicting no change", "least_change_taken_as_resolved": "4%"}, "mean coordination number": {"bar": "missed, with an error in a change of 13% (15% among films), against a bar of 10% and 69% for predicting no change", "least_change_taken_as_resolved": "17%"}}}, "atoms_in_the_cell": {"Ga": 6, "In": 28, "O": 61, "Si": 5}, "density_g_per_cm3": 5.956, "youngs_modulus_gpa": 89.764, "mean_coordination": 5.154, "mean_bond_length_angstrom": 2.053, "formation_energy_ev_per_atom": -1.995, "bulk_modulus_gpa": 101.043, "shear_modulus_gpa": 33.198, "failures": [], "structure_from_the_learned_potential": {"cubic_cell_side_angstrom": 11.015, "positions_angstrom": {"Ga": [[9.95, 2.676, 4.946], [7.228, 5.169, 9.276], [6.56, 6.454, 2.75], [6.921, 4.028, 4.389], [8.745, 4.798, 0.969], [2.864, 1.923, 7.662]], "In": [[4.036, 4.151, 10.011], [4.089, 7.021, 8.493], [8.778, 8.731, 1.568], [4.004, 4.457, 6.053], [1.147, 5.264, 4.822], [3.554, 8.286, 5.374], [0.067, 10.361, 0.311], [10.743, 1.414, 8.214], [2.911, 0.032, 1.89], [0.012, 2.502, 0.729], [8.03, 0.018, 5.589], [1.844, 1.365, 4.884], [9.294, 4.725, 6.999], [6.671, 7.234, 6.241], [5.299, 2.802, 1.805], [7.816, 2.198, 10.363], [3.643, 5.611, 2.41], [6.166, 2.536, 7.587], [9.327, 6.341, 3.982], [5.242, 8.817, 0.742], [8.206, 1.269, 2.499], [1.431, 9.618, 7.95], [2.092, 7.897, 0.012], [7.585, 8.241, 9.277], [4.909, 10.252, 7.326], [10.397, 6.897, 9.687], [0.58, 9.021, 4.089], [5.037, 1.099, 4.598]], "O": [[3.509, 2.246, 5.815], [7.178, 9.027, 0.071], [3.267, 8.78, 7.465], [1.888, 6.361, 1.368], [5.902, 4.678, 2.977], [6.593, 2.282, 3.693], [4.41, 10.674, 0.07], [6.75, 10.716, 3.933], [8.289, 6.207, 2.045], [7.746, 3.485, 8.489], [10.481, 5.419, 0.412], [3.94, 10.481, 5.482], [6.777, 1.529, 1.024], [0.664, 3.024, 4.516], [10.323, 8.381, 0.212], [1.365, 3.861, 1.352], [1.208, 7.846, 9.185], [2.529, 5.394, 9.221], [8.744, 4.07, 4.754], [3.824, 0.531, 8.631], [4.025, 7.874, 10.365], [0.03, 5.499, 3.011], [1.936, 7.506, 4.476], [9.337, 10.898, 7.266], [4.982, 7.103, 2.042], [10.412, 5.988, 5.715], [4.53, 6.535, 6.461], [8.331, 8.917, 6.005], [0.071, 9.128, 6.332], [6.253, 0.755, 6.471], [3.095, 4.886, 4.208], [1.612, 10.747, 3.72], [7.043, 8.426, 2.731], [9.344, 10.795, 1.5], [4.269, 4.379, 0.973], [9.927, 2.733, 6.814], [0.461, 10.776, 9.303], [5.43, 5.546, 9.218], [6.219, 1.074, 9.322], [5.576, 8.481, 4.865], [4.223, 3.245, 8.051], [1.501, 2.976, 8.564], [1.989, 4.848, 6.748], [5.988, 3.857, 5.964], [6.028, 8.551, 7.93], [9.849, 1.954, 10.071], [4.7, 9.742, 2.623], [10.917, 5.153, 8.481], [3.878, 1.584, 2.911], [7.263, 6.225, 4.53], [9.252, 3.092, 1.699], [8.351, 6.464, 10.066], [9.859, 8.301, 3.383], [1.494, 0.753, 6.97], [9.28, 1.079, 4.329], [1.774, 9.385, 1.323], [7.356, 4.191, 10.961], [4.242, 2.194, 10.746], [1.247, 0.941, 0.919], [7.769, 6.046, 7.554], [9.456, 8.446, 8.374]], "Si": [[9.593, 9.277, 6.992], [5.979, 9.34, 3.538], [4.727, 0.847, 10.04], [0.665, 5.285, 1.536], [1.435, 4.612, 8.263]]}}, "structure_relaxed_by_dft": {"cubic_cell_side_angstrom": 10.981, "positions_angstrom": {"Ga": [[9.917, 2.562, 4.962], [7.141, 5.128, 9.255], [6.56, 6.481, 2.776], [6.946, 4.071, 4.422], [8.639, 4.879, 0.87], [2.859, 1.963, 7.7]], "In": [[4.003, 4.236, 10.092], [4.013, 7.04, 8.424], [8.741, 8.627, 1.529], [4.006, 4.455, 6.074], [1.101, 4.882, 4.812], [3.5, 8.372, 5.295], [10.957, 10.395, 0.257], [10.699, 1.365, 8.191], [2.941, 0.156, 1.841], [10.975, 2.527, 0.684], [8.015, 10.938, 5.596], [1.952, 1.145, 4.944], [9.23, 4.691, 6.989], [6.626, 7.237, 6.224], [5.277, 2.945, 1.842], [7.793, 2.202, 10.434], [3.527, 5.812, 2.559], [6.148, 2.53, 7.614], [9.386, 6.379, 4.007], [5.164, 8.809, 0.73], [8.129, 1.241, 2.507], [1.403, 9.576, 7.881], [1.994, 7.87, 10.908], [7.476, 8.092, 9.252], [4.876, 10.263, 7.306], [10.347, 6.868, 9.62], [0.944, 8.779, 3.203], [5.068, 1.19, 4.606]], "O": [[3.518, 2.255, 5.869], [7.121, 8.902, 0.084], [3.251, 8.788, 7.375], [1.783, 6.435, 1.387], [5.891, 4.732, 3.035], [6.614, 2.338, 3.708], [4.365, 10.699, 0.112], [6.725, 10.742, 3.931], [8.285, 6.247, 2.048], [7.754, 3.489, 8.494], [10.428, 5.419, 0.392], [3.882, 10.559, 5.46], [6.671, 1.529, 1.073], [0.691, 2.787, 4.515], [10.371, 8.342, 0.214], [1.386, 3.875, 1.226], [1.192, 7.778, 9.05], [2.476, 5.405, 9.235], [8.773, 4.022, 4.769], [3.833, 0.576, 8.647], [3.935, 7.954, 10.279], [0.039, 5.371, 3.011], [2.31, 7.425, 3.989], [9.322, 10.812, 7.253], [4.996, 7.13, 2.024], [10.459, 5.877, 5.711], [4.49, 6.533, 6.405], [8.311, 8.824, 5.996], [0.08, 8.968, 6.402], [6.255, 0.756, 6.486], [3.073, 4.725, 4.214], [1.737, 10.635, 3.618], [7.073, 8.432, 2.808], [9.239, 10.723, 1.458], [4.14, 4.511, 1.098], [9.894, 2.69, 6.819], [0.509, 10.732, 9.289], [5.374, 5.64, 9.246], [6.214, 1.108, 9.351], [5.555, 8.537, 4.891], [4.232, 3.301, 8.111], [1.474, 2.953, 8.623], [1.97, 4.77, 6.767], [6.006, 3.865, 6.001], [5.959, 8.538, 7.912], [9.794, 1.842, 10.049], [4.69, 9.745, 2.618], [10.836, 5.098, 8.481], [3.904, 1.657, 2.924], [7.319, 6.219, 4.556], [9.14, 3.09, 1.554], [8.327, 6.346, 10.117], [9.983, 8.24, 3.247], [1.508, 0.735, 6.996], [9.23, 1.008, 4.297], [1.784, 9.357, 1.304], [7.154, 4.171, 10.972], [4.227, 2.262, 10.772], [1.205, 0.946, 0.934], [7.72, 6.067, 7.578], [9.346, 8.395, 8.415]], "Si": [[9.581, 9.175, 6.999], [5.966, 9.358, 3.538], [4.717, 0.913, 10.058], [0.645, 5.263, 1.506], [1.4, 4.584, 8.286]]}}, "run_times": ["melt and quench on the learned potential PET-MAD-S 1.6 (with VASP's single points, to correct its pressure), 6 runs (100 atoms): 2,247 to 3,933 s each on 16 vCPUs (AMD EPYC, Intel Xeon).", "r²SCAN+rVV10 relaxation in VASP, 6 runs (100 atoms): 1,106 to 7,550 s each on 16 vCPUs (AMD EPYC, Intel Xeon).", "r²SCAN response to a field in VASP, 4 runs (100 atoms): 1,705 to 3,386 s each on 16 vCPUs (AMD EPYC, Intel Xeon).", "r²SCAN+rVV10 force constants in VASP, 4 runs (100 atoms): 1,101 to 2,101 s each on 16 vCPUs (AMD EPYC, Intel Xeon).", "r²SCAN+rVV10 elastic constants in VASP, 5 runs (100 atoms): 2,442 to 3,735 s each on 16 vCPUs (AMD EPYC, Intel Xeon).", "HSE06 levels in VASP, 4 runs (100 atoms): 213 to 327 s each on 16 vCPUs (AMD EPYC, Intel Xeon).", "r²SCAN optical spectrum in VASP, 4 runs (100 atoms): 1,289 to 1,851 s each on 16 vCPUs (AMD EPYC, Intel Xeon).", "r²SCAN+rVV10 elastic constants in VASP, with no result: 3,721 s on 16 vCPUs (AMD EPYC)."]}